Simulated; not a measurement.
{"formula": "C12H24Cl2N4NiO18Sr2", "space_group": "P-1", "property": "Bader charges", "method": {"name": "r²SCAN+U+rVV10 (U = 2.4 eV on Ni), with Bader's analysis of the density", "program": "our DFT code", "known_error": "In our tests on over 100 crystals, our DFT code's and VASP's mean charges of an element differed by 0.01 e in the median, and by about 0.3 e at most, in perchlorates, where our DFT code's match a calculation with all the electrons."}, "notes": ["Sites are numbered by element in the order of the structure's list, and are given only where an element's atoms differ by 0.05 e or more.", "A Bader charge is not an oxidation state: in a salt it's usually smaller, and in an alloy it also counts how the atoms share the space.", "Our own script averages the atoms' charges, and gives any maximum of the density on a bond between two like atoms of a non-metal or metalloid to those atoms.", "The remaining notes are on the crystal's structure and ground state.", "In our tests on oxides of divalent Mn or Ni, the gap in r²SCAN with a U was mostly too narrow, by up to 1.8 eV.", "r²SCAN+U+rVV10 can choose the wrong magnetic order, or give one to a crystal that really has none."], "caution": "The crystal's structure or ground state is in some doubt; see the notes after the results.", "values": {"mean_charges_e": {"Sr": 1.72, "Ni": 1.35, "C": 0.99, "O": -1.26, "N": -1.3, "H": 0.53, "Cl": -0.76}, "charges_of_unlike_sites_e": {"C1": 1.78, "C2": 0.56, "C3": 1.83, "C4": 0.59, "C5": 0.57, "C6": 0.6, "O1": -1.27, "O2": -1.23, "O3": -1.27, "O4": -1.25, "O5": -1.24, "O6": -1.28, "O7": -1.25, "O8": -1.28, "O9": -1.26, "H1": 0.6, "H2": 0.62, "H3": 0.61, "H4": 0.59, "H5": 0.64, "H6": 0.62, "H7": 0.6, "H8": 0.12, "H9": 0.65, "H10": 0.63, "H11": 0.11, "H12": 0.6}, "mean_basin_volumes_Å3": {"Sr": 16.6, "Ni": 9.0, "C": 7.4, "O": 17.1, "N": 13.7, "H": 2.7, "Cl": 32.5}}, "structure": {"cell": {"a": 6.395, "b": 7.337, "c": 13.79, "alpha": 96.85, "beta": 95.94, "gamma": 94.73}, "sites": [["Sr", "2i", 0.2699, 0.1514, 0.5903], ["Ni", "1a", 0, 0, 0], ["C", "2i", 0.0044, 0.0102, 0.2071], ["C", "2i", 0.2161, 0.1014, 0.1917], ["C", "2i", 0.344, 0.1746, 0.3756], ["C", "2i", 0.3641, 0.1858, 0.2686], ["C", "2i", 0.4315, 0.1979, 0.0804], ["C", "2i", 0.4282, 0.7101, 0.8423], ["O", "2i", 0.0325, 0.0036, 0.7075], ["O", "2i", 0.1048, 0.7384, 0.9939], ["O", "2i", 0.11, 0.82, 0.5105], ["O", "2i", 0.1223, 0.0421, 0.8709], ["O", "2i", 0.1488, 0.4867, 0.6305], ["O", "2i", 0.2776, 0.3084, 0.4252], ["O", "2i", 0.3689, 0.6482, 0.3931], ["O", "2i", 0.4063, 0.0359, 0.4093], ["O", "2i", 0.4247, 0.2229, 0.775], ["N", "2i", 0.2538, 0.1073, 0.0985], ["N", "2i", 0.4613, 0.7176, 0.7493], ["H", "2i", 0.0243, 0.649, 0.9421], ["H", "2i", 0.0683, 0.7239, 0.5495], ["H", "2i", 0.0947, 0.6852, 0.0557], ["H", "2i", 0.0476, 0.4838, 0.6784], ["H", "2i", 0.2094, 0.7648, 0.468], ["H", "2i", 0.2683, 0.5703, 0.6664], ["H", "2i", 0.3012, 0.6518, 0.327], ["H", "2i", 0.2877, 0.6278, 0.8551], ["H", "2i", 0.338, 0.518, 0.4045], ["H", "2i", 0.3353, 0.1739, 0.8209], ["H", "2i", 0.4599, 0.1991, 0.0044], ["H", "2i", 0.4512, 0.7059, 0.189], ["Cl", "2i", 0.1141, 0.5505, 0.179]], "relaxed_in": "r²SCAN+U+rVV10 (U = 2.4 eV on Ni)", "starting_structure": "a measured one from the Crystallography Open Database"}, "ground_state": {"method": "r²SCAN+U+rVV10", "program": "our DFT code", "energy_above_hull_meV_per_atom": 127, "magnetic_order": "ferromagnetic", "kind_of_order_is_decided_in_this_method": false}, "notes_on_the_results": {"notes": ["The remaining notes are on the crystal's structure and ground state.", "Its volume ends 7% smaller than in the measured structure from which it began. The calculation leaves out thermal and zero-point expansion.", "The magnetic order is undecided, since the lowest states are too close to rank with confidence."]}, "run_times": {"this_property": ["Our DFT code, r²SCAN+U+rVV10 single point with Bader charges (63 atoms, 72 k-points, spin-polarised): 4.7 min on 16 vCPUs (Intel Xeon)."]}}